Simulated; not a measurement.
{"subject": "A step of wet etching: the Si–Ge bond of SiH₃–GeH₃, attacked in water by H₂O₂ with HCl, as an oxidant, with 3 further water molecules", "context": "The cluster is a free molecule that stands for one site of SiGe, with no lattice to hold it. The etchant is met in the SC-2 clean. Clusters and etchants are crossed systematically, so this needn't be a workable etch, and one step's rate isn't a film's etch rate.", "cluster_smiles": "[SiH3:1][GeH3:2]", "etchant_smiles": "[OH:3][OH:4].Cl", "numbered_atoms": "1 is the centre, 2 leaves it, and 3 or an atom like it attacks, and parts from 4. Protons on N, O, S and halogens are free to move, so the names are of the starting forms.", "total_charge": 0, "method": {"search": "A learned potential (OrbMol-v2), with a correction for the solvent that we fitted to DFT, searched at random for the complexes, intermediates and saddles, with protons passing directly or by way of the other molecules. It kept only paths on which the named etchant breaks the named bond, though a water may bind the centre too, and which leave the cluster's other bonds whole. So an attack by another of the molecules, on another bond or on a capping group may be faster. Most of that search ran on a quicker network that we taught to copy the potential, which then refined the lowest. All structures are closed shells, so no path by way of radicals, or of the solid's own electrons and holes, was searched.", "structures_and_vibrations": "B3LYP-D4 in PySCF, in a C-PCM continuum of water with SMD's radii (but at least 2 Å for metals), then converged the lowest candidates, followed each saddle downhill to both its ends by relaxations in short steps, and gave the vibrations, by differences of its forces. Its basis is def2-SVP on H to F, and def2-TZVP on heavier atoms without the main groups' f functions, with diffuse functions on N, chalcogens and halogens. Every structure, vibration and energy here is from DFT or beyond. ", "energies": "Final energies are single points by PySCF, in the def2-TZVPD basis with density fitting, in SMD's continuum of water at 25 °C, with SMD18's radii for Br and I and at least 2 Å for each metal. Elements past Kr have def2's scalar-relativistic core potentials, and there is no other relativity, no spin–orbit coupling and no counterpoise correction. The second continuum is C-PCM, with 1.2 times the van der Waals radii (1.32 Å for H, and at least 2.4 Å for metals) and no surface tensions. The values in a vacuum are on the same structures. There most ions with two or more negative charges don't bind their last electrons, which only the basis holds in. CCSD(T) is a composite estimate of its basis limit in a vacuum, with ωB97M-V's solvation energy added: Hartree–Fock in quadruple zeta, MP2's correlation extrapolated from triple and quadruple zeta (both by PySCF), and Psi4's DLPNO-CCSD(T) less its local MP2 in triple zeta, with its normal cut-offs, but for a tight one on pairs and looser ones on triples. The bases are jun-cc-pV(n+d)Z for H, B to F and Al to Cl, cc-pwCVnZ for the d block, and aug-cc-pwCVnZ less its highest diffuse shell for the heavier p block, with core potentials from Cu on. The d block's outer cores and the heavier p block's d shells are correlated, and other cores are frozen. On 14 small reactions of ours, the local approximation was 0.014 eV (0.6% of their mean size) from canonical CCSD(T) on average, and at most 0.04 eV (3%), and bound every complex a little too weakly.", "charges_and_bond_orders": "Charges, Wiberg's bond orders (both in intrinsic atomic orbitals) and frontier levels are ωB97M-V's in SMD. Atoms are numbered by their lines in that point's own structure, and angles are in degrees.", "free_energies": "A free energy adds to each method's energy the zero-point and thermal terms of a rigid rotor and harmonic oscillator, with Grimme's free-rotor entropy for soft modes, at 1 mol/L. Each state is the lowest arrangement that was found for it, with no symmetry number or entropy of conformers, so values are for one bond. Changes of conformer and of hydrogen bonds, the moves of protons away from an intermediate's centre or within the reactants' and products' complexes, and a metal's uptake of water are all taken to be fast.", "barriers_and_rates": "The barrier is the largest rise in free energy along the path, from the separate reactants, their complex, or any intermediate that is reached before that rise's top. B3LYP-D4, with estimated thermal terms, judges which minima off the path are so reached. But where such a minimum seemed deep enough to raise the barrier, and its way in lay within about 30 kJ/mol of that top, ωB97M-V at 25 °C settles it for all methods. Every method's barrier is along the path that is lowest by ωB97M-V, which needn't be its own lowest. Rates are Eyring's, with no tunnelling or recrossing. The continuum is that of pure water at 25 °C at every temperature, which is a rough stand-in for a hot or concentrated bath, and its own entropy is counted in the energy. Bringing molecules together costs a gas's entropy here, so a barrier from the separate reactants probably grows too fast with temperature, by roughly 15 kJ/mol in 100 K, and these rates give no reliable activation energy."}, "known_errors": "These calculations missed their check against measurements, in every method. On 31 measured rates of molecules in water, ωB97M-V's barriers are 13 kJ/mol (17%) off on average, which is over a hundredfold in rate. It orders 49 of 53 clearly different pairs of molecules' rates rightly, but its differences are about as far off as the measured ones are large. Against 19 etch rates of Si, Ge and their compounds, each taken as one site's barrier, it's 27 kJ/mol (30%) off, and orders only 16 of 21 clear pairs rightly, so it doesn't predict selectivities. Its 22 activation energies are 30 kJ/mol (51%) too low on average. No molecule tested an oxidation, fluoride's attack on Si, or any bond of Si or Ge but Si–O, and nothing tested HfO₂, ZrO₂, a low-k film or any III–V compound but AlN. For bonds of Ge, ωB97M-V rightly makes SiGe slower than Si in TMAH, but with a barrier 40 kJ/mol (46%) too high. That of Ge in H₂O₂ is 57 (83%) too high, which wrongly makes it slower than Si there, though it really etches far faster. In our oxidations by peroxides, ωB97M-V is on average 14 kJ/mol (about 12% of the barrier) above CCSD(T) at 100 highest saddles whose O–O is over 1.7 Å, by up to 49, but on average level with it at 292 shorter ones. So a barrier with a long O–O is probably too high, and its choice between two mechanisms with unlike O–O lengths is unreliable. The products' complex is the lowest oxidised form that was found, which may lie further steps beyond the last saddle. In our own tests, three new searches in place of the one, with an earlier and less thorough way of following them up, moved 102 barriers by 4 kJ/mol (6%) on average, 13 of them by over 10, and by at most 26. Converging and vibrating the structures again in a triple-zeta basis on every atom moved 21 smaller cases' barriers by 1.2 kJ/mol (1.4%) on average, and by at most 4. The forces leave out the grid's response. Adding it, on a finer grid, moved 34 structures' free energies by 0.3 kJ/mol on average (0.4% of a typical barrier), and by at most 3.", "separate_reactants": {"about": "The zero of every level is the cluster alone at 1 mol/L, and the etchant together with its waters at 1 mol/L, each in the continuum. That leaves out the coming together of Cl⁻, H₃O⁺ and H₂O₂ from a dilute bath, whose free energy is +42 kJ/mol by ωB97M-V at 1 mol/L, from three waters round each.", "cluster": {"centre": "Si1", "centre's_charge": 0.43, "centre's_neighbours": [{"atoms": "Si1–Ge2", "group": "GeH₃, which leaves", "length_ang": 2.39, "bond_order": 1.01, "charge": 0.23}, {"atoms": "Si1–H3", "group": "H", "length_ang": 1.486, "bond_order": 0.96, "charge": -0.13, "angle_from_the_leaving_atom": 110}, {"atoms": "Si1–H4", "group": "H", "length_ang": 1.486, "bond_order": 0.96, "charge": -0.13, "angle_from_the_leaving_atom": 110}, {"atoms": "Si1–H5", "group": "H", "length_ang": 1.486, "bond_order": 0.96, "charge": -0.13, "angle_from_the_leaving_atom": 110}], "highest_filled_eV": -10.049, "lowest_empty_eV": 1.314}, "etchant_with_its_waters": {"molecules": "H₂O₂ + Cl⁻ + H₃O⁺ + 2 H₂O", "highest_filled_eV": -9.955}}, "mechanism": "oxidation in one step", "lowest_path_found": [{"point": "the reactants' complex", "molecules": "GeSiH₆ + H₂O₂ + Cl⁻ + H₃O⁺ + 2 H₂O", "free_energy_at_25_C_kJ_per_mol": {"ωB97M-V": 29.9, "PBE0-D3(BJ)": 27.1, "r²SCAN-D4": 30.1, "LC-ωPBE-D3(BJ)": 29.2, "ωB97M-V in C-PCM": 41.1}, "energy_without_thermal_terms_by_ωB97M-V_kJ_per_mol": -17.1, "centre": "Si1", "centre's_charge": 0.43, "centre's_neighbours": [{"atoms": "Si1–Ge2", "group": "GeH₃, which leaves", "length_ang": 2.39, "bond_order": 1.01, "charge": 0.23}, {"atoms": "Si1–H9", "group": "H", "length_ang": 1.486, "bond_order": 0.96, "charge": -0.13, "angle_from_the_leaving_atom": 110}, {"atoms": "Si1–H10", "group": "H", "length_ang": 1.484, "bond_order": 0.96, "charge": -0.13, "angle_from_the_leaving_atom": 111}, {"atoms": "Si1–H11", "group": "H", "length_ang": 1.486, "bond_order": 0.96, "charge": -0.13, "angle_from_the_leaving_atom": 110}], "imaginary_modes_counted_as_real_per_cm": ["29i"]}, {"point": "saddle 1", "what": "Between the two ends of its descents, Si1–O3 forms, Ge2–O3 forms, Si1–Ge2 breaks, O3–O4 breaks, H15 moves from O3 to O6 and H23 moves from O8 to O4.", "unstable_mode_per_cm": "451i", "that_mode_mostly_changes": ["O3–O4", "Ge2–O3", "Si1–O3"], "free_energy_at_25_C_kJ_per_mol": {"ωB97M-V": 131.1, "PBE0-D3(BJ)": 122.0, "r²SCAN-D4": 97.5, "LC-ωPBE-D3(BJ)": 147.6, "ωB97M-V in C-PCM": 132.9}, "energy_without_thermal_terms_by_ωB97M-V_kJ_per_mol": 86.2, "centre": "Si1", "centre's_charge": 0.61, "centre's_neighbours": [{"atoms": "Si1–Ge2", "group": "GeH₃, which leaves", "length_ang": 2.467, "bond_order": 0.81, "charge": 0.18}, {"atoms": "Si1–O3", "group": "O(O)", "length_ang": 1.914, "bond_order": 0.35, "charge": -0.51, "hydrogen_bonds_accepted": 1, "angle_from_the_leaving_atom": 76}, {"atoms": "Si1–H9", "group": "H", "length_ang": 1.537, "bond_order": 0.81, "charge": -0.25, "angle_from_the_leaving_atom": 88}, {"atoms": "Si1–H10", "group": "H", "length_ang": 1.49, "bond_order": 0.92, "charge": -0.18, "angle_from_the_leaving_atom": 122}, {"atoms": "Si1–H11", "group": "H", "length_ang": 1.491, "bond_order": 0.92, "charge": -0.18, "angle_from_the_leaving_atom": 123}], "other_changing_bonds": [{"atoms": "Ge2–O3", "length_ang": 2.718, "bond_order": 0.12}, {"atoms": "O3–O4", "length_ang": 1.582, "bond_order": 0.83}, {"atoms": "O3–H15", "length_ang": 1.55, "bond_order": 0.18}, {"atoms": "O4–H23", "length_ang": 1.068, "bond_order": 0.57}, {"atoms": "O6–H15", "length_ang": 1.033, "bond_order": 0.65}, {"atoms": "O8–H23", "length_ang": 1.422, "bond_order": 0.25}]}, {"point": "the products' complex", "molecules": "GeSiH₆O + H₃O⁺ + Cl⁻ + 3 H₂O", "free_energy_at_25_C_kJ_per_mol": {"ωB97M-V": -412.2, "PBE0-D3(BJ)": -394.9, "r²SCAN-D4": -402.1, "LC-ωPBE-D3(BJ)": -408.4, "ωB97M-V in C-PCM": -408.3}, "energy_without_thermal_terms_by_ωB97M-V_kJ_per_mol": -461.7, "centre": "Si1", "centre's_charge": 1.01, "centre's_neighbours": [{"atoms": "Si1–Ge2", "group": "GeH₃(O), which leaves", "length_ang": 3.182, "bond_order": 0, "charge": 0.82}, {"atoms": "Si1–O3", "group": "O(Ge)", "length_ang": 1.659, "bond_order": 0.74, "charge": -0.95, "hydrogen_bonds_accepted": 1}, {"atoms": "Si1–H9", "group": "H", "length_ang": 1.482, "bond_order": 0.91, "charge": -0.18}, {"atoms": "Si1–H10", "group": "H", "length_ang": 1.479, "bond_order": 0.93, "charge": -0.16}, {"atoms": "Si1–H11", "group": "H", "length_ang": 1.486, "bond_order": 0.9, "charge": -0.18}]}], "barrier": {"at_25_C_kJ_per_mol": {"ωB97M-V": 131.1, "PBE0-D3(BJ)": 122.0, "r²SCAN-D4": 97.5, "LC-ωPBE-D3(BJ)": 147.6, "ωB97M-V in C-PCM": 132.9}, "range_over_the_methods_kJ_per_mol": 50.1, "that_range_as_percent_of_ωB97M-V's_barrier": 38, "by_ωB97M-V_it_runs": "from the separate reactants to saddle 1", "its_parts_by_ωB97M-V_kJ_per_mol": {"energy_in_a_vacuum": 141.6, "the_continuum": -55.5, "zero_point_energy": -3.1, "thermal_enthalpy": 0.3, "minus_T_times_entropy": 47.8}, "the_same_rise_by_the_structures'_B3LYP-D4_kJ_per_mol": 122.8}, "rates": [{"celsius": 25, "barrier_by_ωB97M-V_kJ_per_mol": 131.1, "log10_of_the_rate_per_second_with_1_mol_per_L_of_etchant_with_its_parts_together": {"ωB97M-V": -10.2, "PBE0-D3(BJ)": -8.6, "r²SCAN-D4": -4.3, "LC-ωPBE-D3(BJ)": -13.1, "ωB97M-V in C-PCM": -10.5}}, {"celsius": 80, "barrier_by_ωB97M-V_kJ_per_mol": 140.5, "log10_of_the_rate_per_second_with_1_mol_per_L_of_etchant_with_its_parts_together": {"ωB97M-V": -7.9, "PBE0-D3(BJ)": -6.6, "r²SCAN-D4": -2.9, "LC-ωPBE-D3(BJ)": -10.4, "ωB97M-V in C-PCM": -8.2}}], "net_reaction": {"about": "That bond's reaction with the neutral reagent, between separate molecules in the continuum with no explicit water, each at 1 mol/L but for water, which is pure. The path's own products may differ from these, as by taking up water. Against eight measured equilibria, ωB97M-V's net reactions are 28 kJ/mol (109%) too favourable for the four in which HF replaces a borate's OH, and 6 (47%) off on average for the rest.", "smiles": "OO + [SiH3][GeH3] >> O + [SiH3][O][GeH3]", "free_energy_at_25_C_kJ_per_mol": {"ωB97M-V": -427.3, "PBE0-D3(BJ)": -405.8, "r²SCAN-D4": -416.5, "LC-ωPBE-D3(BJ)": -420.4, "CCSD(T)": -434.1, "ωB97M-V in C-PCM": -424.4}, "energy_without_thermal_terms_by_ωB97M-V_kJ_per_mol": -441.3}, "starts_in_the_search": 8153, "series": ["Si–GeH₃, with H or GeH₃ on the centre, in which what changes is the number of GeH₃ groups on the centre", "Si–GeH₃, with H or OH on the centre, in which what changes is the number of OH groups on the centre", "Si–GeH₃, with H or F on the centre, in which what changes is the number of F groups on the centre", "MH₃–M′H₃, in which what changes is the elements M and M′", "SiH₃–GeH₃ with each etchant"], "structures_ang": {"the separate cluster": ["Si -0.064 -1.006 -0.659", "Ge 0.063 0.990 0.649", "H -1.444 -1.201 -1.174", "H 0.865 -0.924 -1.816", "H 0.305 -2.189 0.162", "H -0.323 2.220 -0.197", "H 1.495 1.201 1.182", "H -0.896 0.911 1.854"], "the reactants' complex": ["Si 2.980 -0.954 0.896", "Ge 1.249 -2.601 0.854", "O -0.757 0.711 1.717", "O -2.180 0.561 1.611", "Cl -3.073 -0.130 -1.266", "O 0.163 1.782 -0.520", "O -0.052 -0.224 -2.077", "O -1.990 2.816 -1.425", "H 4.219 -1.505 0.289", "H 2.571 0.251 0.132", "H 3.275 -0.553 2.297", "H -0.021 -2.091 1.572", "H 1.697 -3.896 1.560", "H 0.857 -2.947 -0.598", "H -0.436 -0.203 1.854", "H -2.340 0.335 0.652", "H -2.457 3.402 -0.807", "H -0.119 1.400 0.368", "H 0.205 0.963 -1.151", "H 0.385 -1.037 -1.777", "H -1.015 -0.364 -1.900", "H -2.504 1.972 -1.425", "H -0.657 2.312 -0.856"], "saddle 1": ["Si -2.256 -0.650 1.455", "Ge -2.813 0.451 -0.680", "O -0.573 -0.033 0.782", "O 0.693 -0.224 1.710", "Cl 1.917 -2.752 0.676", "O 0.585 -0.969 -1.306", "O 2.186 0.982 -1.895", "O 2.128 1.598 0.805", "H -3.755 -0.948 1.618", "H -2.063 0.129 2.711", "H -1.765 -2.056 1.533", "H -3.793 1.588 -0.295", "H -3.628 -0.585 -1.495", "H -1.770 1.063 -1.643", "H 0.009 -0.548 -0.559", "H 1.103 -1.114 1.425", "H 2.239 1.439 -0.163", "H 1.129 -1.667 -0.813", "H 1.229 -0.239 -1.609", "H 1.797 1.652 -2.483", "H 3.037 0.743 -2.299", "H 3.024 1.597 1.180", "H 1.338 0.545 1.346"], "the products' complex": ["Si -2.264 -1.177 -0.648", "Ge -1.801 1.620 0.797", "O -1.461 -0.142 0.372", "O 0.783 -0.937 1.445", "Cl 1.130 -0.711 -2.771", "O 1.510 1.921 -1.171", "O 1.775 -2.453 -0.342", "O 2.218 1.148 1.305", "H -2.439 -0.562 -1.986", "H -1.464 -2.418 -0.739", "H -3.605 -1.486 -0.089", "H -1.579 2.414 -0.497", "H -3.257 1.658 1.280", "H -0.776 1.922 1.889", "H -0.110 -0.653 1.064", "H 1.378 -0.083 1.438", "H 1.567 -1.949 -1.177", "H 0.642 2.355 -1.163", "H 1.368 1.087 -1.689", "H 1.292 -3.291 -0.419", "H 1.191 -1.591 0.753", "H 1.939 1.824 1.942", "H 1.963 1.503 0.407"]}, "run_times": ["search by a learned potential (OrbMol-v2) plus a model of solvation, 2 runs (15 to 23 atoms): 351 to 1,018 s each on 16 vCPUs (AMD EPYC).", "convergence of saddles, with the descents to their ends, by B3LYP-D4 in C-PCM water, in PySCF (23 atoms): 895 s on 8 vCPUs (Intel Xeon).", "relaxation of the lowest candidates by B3LYP-D4 in C-PCM water, in PySCF, 2 runs (23 atoms): 406 to 689 s each on 8 vCPUs (AMD EPYC, Intel Xeon).", "vibrations by B3LYP-D4 in C-PCM water, in PySCF, 3 runs (23 atoms): 416 to 620 s each on 16 vCPUs (AMD EPYC, Intel Xeon).", "search by a learned potential (OrbMol-v2) plus a model of solvation, 4 runs (3 to 9 atoms): 10 to 168 s each on 4 vCPUs (AMD EPYC).", "relaxation of the lowest candidates by B3LYP-D4 in C-PCM water, in PySCF, 5 runs (3 to 15 atoms): 14 to 183 s each on 4 vCPUs (AMD EPYC).", "vibrations by B3LYP-D4 in C-PCM water, in PySCF, 5 runs (3 to 15 atoms): 7 to 344 s each on 4 vCPUs (AMD EPYC).", "def2-TZVPD single points in PySCF, in four functionals in SMD water, and in ωB97M-V also in C-PCM and a vacuum, 8 runs (3 to 23 atoms): 18 to 706 s each on 4 vCPUs (AMD EPYC, Intel Xeon)."]}